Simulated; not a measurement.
{"formula": "CoCrF5", "space_group": "Immm", "property": "altermagnetism and spin splitting", "method": {"name": "r²SCAN+U (U = 2.3 eV on Co and 1 eV on Cr)", "program": "dft", "known_error": "Its classing of a given order agreed with a second analysis for all 137 antiferromagnets in our tests, so it is as sure as the calculated order and structure."}, "notes": ["These values belong to the calculated collinear order, which may well not be the real one, and another order would have others.", "The remaining notes are on the crystal's structure and ground state.", "In our tests on five chlorides and bromides, the gap in r²SCAN with a U was up to 1.5 eV too narrow. We have tested no fluoride, whose gap may be several eV too narrow.", "r²SCAN+U can choose the wrong magnetic order, or give one to a crystal that really has none."], "caution": "The crystal's structure or ground state is in some doubt; see the notes after the results.", "values": {"is_altermagnet": false, "largest_spin_moment_within_a_sphere_μB": 2.59}, "structure": {"cell": {"a": 3.707, "b": 6.271, "c": 7.643}, "sites": [["Co", "2a", 0, 0, 0], ["Cr", "2c", 0.5, 0.5, 0], ["F", "2d", 0.5, 0, 0.5], ["F", "4h", 0, 0.306, 0.5], ["F", "4i", 0, 0, 0.2513]], "relaxed_in": "r²SCAN+U (U = 2.3 eV on Co and 1 eV on Cr)", "starting_structure": "a calculated one from the Alexandria database"}, "ground_state": {"method": "r²SCAN+U", "program": "dft", "energy_above_hull_meV_per_atom": 68, "magnetic_order": "antiferromagnetic"}, "notes_on_the_results": {"notes": ["In the calculated order, spins are opposed in half of the Co–Cr pairs at 3.64 Å and in all of the Co–Co pairs at 3.71 Å. The real crystal's pattern can be another.", "It isn't an altermagnet, since a translation takes one spin's atoms to the other's, which makes the two spins' bands the same at every k-point. None of the orders that were searched is one.", "The remaining notes are on the crystal's structure and ground state.", "Another structure of this formula, one built by analogy in space group C2/c, lies 7 meV per atom below the crystal."]}}